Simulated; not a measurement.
{"material": "amorphous Hf₈₈Ti₁₂ oxide", "nominal_atomic_percent": {"Hf": 29.33, "O": 66.67, "Ti": 4.0}, "how_its_cells_were_made": "The learned potential PET-MAD-S 1.6 cooled 6 melts of about 99 atoms (starting temperature 4100 to 4400 K) at 90 to 97 K/ps, with its pressure corrected to DFT's, to 45% of their starting temperature, and then to 300 K in a few ps. VASP, in r²SCAN+rVV10 without spin, then relaxed each glass's atoms and volume at 0 K. Springs kept the hot anions from pairing. So fast a quench leaves more disorder than a real glass has, and the composition may really crystallise or unmix.", "cell": "Number 3 of 6. One cell's values scatter about the glass's.", "atoms_in_the_cell": {"Hf": 29, "O": 66, "Ti": 4}, "structure": {"method": "A learned potential's quench, last relaxed in r²SCAN+rVV10 by our DFT code.", "cubic_cell_side_angstrom": 10.684, "positions_angstrom": {"Hf": [[8.06, 7.02, 10.62], [3.09, 8.15, 0.97], [0.69, 7.69, 9.57], [10.2, 8.81, 6.61], [1.84, 6.47, 6.16], [0.88, 7.37, 3.21], [0.7, 5.06, 0.92], [6.26, 4.96, 8.68], [4.32, 8.54, 4.22], [9.6, 1.04, 4.88], [4.26, 7.73, 8.58], [3.09, 0.15, 6.78], [8.36, 9.27, 3.13], [4.28, 5.29, 4.21], [6.08, 9.53, 0.85], [6.87, 7.64, 6.1], [2.65, 4.72, 9.05], [5.26, 1.81, 9.46], [7.14, 3.56, 5.02], [8.76, 2.95, 9.99], [2.09, 0.59, 10.02], [1.67, 0.11, 3.55], [6.72, 0.25, 6.23], [8.68, 5.98, 3.37], [2.88, 2.65, 1.73], [6.96, 1.79, 2.09], [10.32, 2.02, 1.97], [9.18, 5.14, 7.13], [10.53, 1.54, 8.01]], "O": [[5.21, 6.85, 5.16], [0.54, 1.78, 3.81], [3.04, 9.88, 4.88], [6.07, 1.99, 3.94], [9.78, 3.85, 0.73], [8.84, 4.81, 5.05], [5.86, 9.28, 5.21], [3.76, 0.74, 8.6], [6.06, 6.0, 10.49], [3.26, 6.11, 7.61], [7.39, 9.22, 7.24], [6.05, 0.82, 0.35], [1.89, 3.23, 7.89], [9.73, 7.88, 2.79], [4.58, 8.9, 2.24], [4.86, 0.99, 6.05], [10.65, 2.35, 6.14], [2.88, 6.98, 9.9], [6.54, 0.63, 8.25], [1.85, 6.68, 1.52], [4.58, 8.84, 10.3], [3.44, 1.17, 3.17], [8.27, 5.59, 9.07], [5.09, 3.79, 5.42], [2.6, 1.89, 5.61], [1.9, 9.02, 2.53], [3.85, 3.59, 3.21], [4.61, 6.09, 2.3], [6.66, 4.92, 3.5], [8.58, 1.67, 0.92], [9.62, 3.42, 8.25], [9.8, 0.03, 2.83], [8.94, 1.02, 9.25], [7.77, 7.52, 4.29], [2.83, 7.01, 4.33], [7.18, 4.57, 6.88], [0.38, 7.51, 5.17], [7.4, 8.98, 9.97], [1.4, 0.2, 8.0], [10.62, 5.58, 2.86], [1.77, 9.26, 10.46], [3.74, 8.97, 7.23], [9.79, 8.86, 8.77], [0.81, 5.58, 9.5], [8.88, 7.14, 6.73], [6.86, 10.51, 2.51], [5.94, 6.89, 7.87], [1.07, 7.84, 7.57], [3.61, 1.72, 0.11], [2.57, 4.25, 0.3], [8.6, 2.42, 3.39], [7.88, 1.89, 5.92], [0.56, 1.83, 9.94], [1.48, 0.94, 1.5], [5.89, 3.39, 1.32], [7.94, 5.67, 1.49], [10.01, 7.04, 0.22], [7.37, 8.18, 1.59], [4.55, 3.83, 8.9], [8.29, 10.12, 4.95], [0.42, 10.2, 5.19], [0.48, 5.09, 6.6], [1.12, 3.46, 2.11], [9.47, 0.06, 7.05], [6.89, 3.17, 9.47], [2.55, 4.7, 5.27]], "Ti": [[6.05, 5.17, 1.6], [8.22, 10.08, 8.71], [1.52, 3.37, 6.13], [4.32, 2.2, 4.57]]}}, "density": {"method": "The volume that VASP's r²SCAN+rVV10 gave after the learned potential's quench.", "known_error": "It was 4% from the measured density (root mean square) in 45 oxide glasses and dense films.", "g_per_cm3": 8.75}, "thermal_conductivity": {"method": "Calculated by the harmonic theory of Allen and Feldman, in r²SCAN+rVV10 without spin, by our plane-wave PAW DFT code. That relaxed the cell's atoms again at its volume, to 0.003 eV/Å, and found its force constants by perturbation theory, at 500 eV and Γ. They were interpolated to 4×4×4 wavevectors, with the long-ranged forces of the Born charges. A mode's diffusivity sums its couplings to the others by the heat flux, and we gave that sum's delta function a Gaussian's standard deviation of 1.2 meV, which is four spacings of the lower half of the modes. The modes have Bose–Einstein statistics, and the structure is frozen at every temperature. Anharmonicity, the long free paths of sound waves, any electrons' heat and a film's interfaces are left out.", "known_error": "It usually reads low, and it failed its check on films. For about 55 bulk oxide glasses at room temperature, it gave a median 0.8 of the measured value, and 0.65 to 1.1 for eight in ten. About a quarter of those were measured as diffusivities, which we multiplied by our own heat capacities. For 19 oxide and nitride films the median was 0.8 too, but that range was 0.5 to 1.6, and it predicted the changes between one laboratory's films no better than assuming none. In–Zn and In–Ga–Zn oxides read 0.45 to 0.75, and no oxide of Hf or Zr could be checked. Other temperatures are nearly unchecked, and the cold values can be much lower still, as Si₃N₄'s was at 100 K.", "cautions": ["Some of these results are doubtful; see the notes after them."], "at_300_k_w_per_m_k": 0.885, "along_x_y_and_z_at_300_k_w_per_m_k": [0.868, 0.859, 0.927], "by_temperature_w_per_m_k": {"100 K": 0.427, "150 K": 0.593, "200 K": 0.722, "250 K": 0.816, "300 K": 0.885, "400 K": 0.971, "500 K": 1.02, "600 K": 1.05}, "notes_on_the_results": {"cautions": ["In this cell, some interpolated modes away from Γ are imaginary, and are left out."]}}, "dielectric_response": {"method": "Perturbation theory in r²SCAN+rVV10 by our DFT code, on a shifted 2×2×2 mesh, with the ions' part from the harmonic modes at Γ. One soft mode can dominate that part in a cell.", "known_error": "These weren't themselves checked against measurements. In 356 oxide cells both constants were a median 2% above those of a method in VASP, whose static constant erred by about 25% against measured oxides. That one was 1.6 to 1.8 times too high for five of nine films with much La or Zr, and only 0.4 to 0.6 of the four highest measured constants, those of Nb₂O₅, SrTa₂O₆, LaLuO₃ and a bismuth borate.", "electronic_dielectric_constant": 4.46, "static_dielectric_constant": 20.4, "mean_born_charges_e": {"Hf": 5.03, "O": -2.51, "Ti": 4.94}}, "run_times": ["r²SCAN+rVV10 relaxation, perturbation theory with a field and Allen–Feldman sums in our DFT code (99 atoms): 896 s on 16 vCPUs (AMD EPYC)."]}